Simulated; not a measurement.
{"material": "amorphous Ga₂Zn₂O₅ on 4H-SiC", "family": "amorphous insulators on GaN and silicon carbide", "design": {"channel": "4H-SiC", "host": "Zn", "guest": "Ga", "share": 0.5, "nitrogen": 0}, "what": "band alignment of amorphous Ga₂Zn₂O₅ on 4H-SiC(0001)", "method": "The line-up is the mean of 10 stacks in r²SCAN, and the insulator's edges are the median of 6 vibrating cells in dielectric-dependent PBE0. All were quenched with the learned potential PET-MAD. The channel's edges are HSE06's, with spin–orbit coupling. The code is our DFT code, but for the channel's lattice and spin–orbit shift and the permittivity, which are VASP's. The interfaces are abrupt, with no interlayer. A stack has a gap if r²SCAN gives it over 0.3 eV at its one k-point. The others are averaged in, and the barriers are unsound if they are the majority. The optical permittivity is from r²SCAN in VASP.", "check_against_measurements": {"summary": "Barriers for holes were compared with 18 photoemission values from three groups, mostly of simple oxides on GaN. A change of insulator within one group's values was 0.63 eV off, against 1.03 eV for predicting no change, but among the metal oxides alone it was hardly better than predicting no change. Barriers for electrons failed the same check (1.6 eV off, no better than no change), and oxynitrides, the interface's own dipole and the other properties are unchecked.", "properties": {"barrier for holes": {"bar": "missed, with an error in a change of 0.63 eV, where 0.5 was allowed and predicting no change gives 1.03", "least_change_taken_as_resolved": "0.65 eV"}}, "failed": {"barrier for electrons": "an error in a change of 1.63 eV, against a bar of 0.50 and 1.60 for predicting no change"}}, "known_limit": "Against 12 measured cases on GaN and SiC, ten of this method's conduction edges were within about 0.8 eV, as often high as low. MgO's was about 3 eV too low, and that of an oxide of Al and Ti 1.5 eV too high. So a change in the barrier for electrons between insulators was no better than predicting none.", "caveats": ["By our own rule, a cell is partly crystallised if its cations' strongest Bragg peak is over half a perfect crystal's. Glassy ones have 0.15 to 0.4 of it, and some lie between.", "The hybrid's gaps of these glasses can miss those of real films by about 2 eV either way. Silica's is 9.9 eV against a measured 8.9 (Afanas'ev and Stesmans, 2000), and MgO's barriers on GaN are 2.3 eV for holes and 0.1 for electrons, against a measured 1.2 and 2.8 (Supardan and colleagues, 2019)."], "percent_of_stacks_with_a_gap": 100.0, "channel_gap_ev": 3.137, "values": {"electron_barrier_ev": -1.129, "hole_barrier_ev": 1.849, "insulator_gap_ev": 3.858, "density_g_cm3": 5.044, "optical_permittivity": 3.634}, "standard_errors_of_sampling": {"electron_barrier_ev": 0.098, "hole_barrier_ev": 0.12, "insulator_gap_ev": 0.113, "density_g_cm3": 0.057, "optical_permittivity": 0.051}, "partly_crystallised_but_counted_with_the_rest": {"stacks": "0 of 10", "cells_of_the_glass": "0 of 6"}, "definitions": "The barrier for holes is the channel's valence edge less the insulator's, and that for electrons is the insulator's conduction edge less the channel's. By our own rule, the glass's valence edge passes over one filled level for every 20 anions, which in oxides usually puts it 0.2 to 0.7 eV under the highest, and with nitrogen can put it further. Its conduction edge passes over up to as many empty levels that are spread over fewer than ten atoms.", "run_times": ["r²SCAN and HSE06 on the channel's crystal in our DFT code (8 atoms): 8 s on 16 vCPUs (Intel Xeon).", "melt, quench and vibrations of the glass with PET-MAD, 6 runs (135 atoms): 3,164 to 4,138 s each on 4 vCPUs (AMD EPYC).", "r²SCAN relaxation of the glass in our DFT code, 6 runs (135 atoms): 243 to 547 s each on 16 vCPUs (AMD EPYC, Intel Xeon).", "levels of the glass in our DFT code, once with HSE06 and twice with dielectric-dependent PBE0, 6 runs (135 atoms): 527 to 1,126 s each on 16 vCPUs (AMD EPYC, Intel Xeon).", "melt and quench of the insulator on the channel with PET-MAD, 10 runs (306 atoms): 838 to 2,071 s each on 16 vCPUs (AMD EPYC, Intel Xeon).", "r²SCAN relaxation of the stack in our DFT code, 10 runs (402 atoms): 218 to 411 s each on 16 vCPUs (AMD EPYC, Intel Xeon)."]}